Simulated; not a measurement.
{"formula": "KYO2", "space_group": "R-3m", "property": "spin–orbit splittings at the band edges", "method": {"name": "r²SCAN with spin–orbit coupling", "program": "dft", "known_error": "In our tests on 11 semiconductors with no atom heavier than tellurium, r²SCAN's split-off energies were typically 5% under the measured ones (in Carrier and Wei, arXiv:cond-mat/0403409), while its gaps are usually too narrow, and its spin splittings have had only one test against measurement (Sakano et al., arXiv:1205.3005)."}, "notes": ["The bands, and so the gap, were made self-consistent with spin–orbit coupling, with no atom moved.", "The crystal has an inversion, which with time reversal keeps every level twofold, so no band's spins are split.", "Coordinates of k are in the reciprocal axes of the conventional cell.", "The remaining notes are on the crystal's structure and ground state.", "The gap in r²SCAN is typically 20 to 30% too narrow, by our tests."], "values": {"r²SCAN_gap_without_the_coupling_eV": 4.55, "r²SCAN_gap_with_the_coupling_eV": 4.53, "valence_top_at": "Γ", "conduction_bottom_at": "zone-boundary point k = (0, 0.5, 1)", "valence_spin_splitting_meV": 0, "valence_spin_splitting_coefficient_α_eV_Å": 0, "conduction_spin_splitting_meV": 0, "conduction_spin_splitting_coefficient_α_eV_Å": 0}, "structure": {"cell": {"a": 3.456, "c": 18.581}, "sites": [["K", "3a", 0, 0, 0], ["Y", "3b", 0, 0, 0.5], ["O", "6c", 0, 0, 0.2288]], "relaxed_in": "r²SCAN", "starting_structure": "a calculated one from the Materials Project"}, "ground_state": {"method": "r²SCAN", "program": "dft", "energy_above_hull_meV_per_atom": 0, "magnetic_order": "none"}, "notes_on_the_results": {"notes": ["Without the coupling, the valence edge at Γ has three levels within 210 meV. With it, the second pair of levels there lies 42 meV lower than the first, and the third 234 meV lower. The closest fit to one threefold level has a split-off energy of 66 meV. That doesn't count as a value, since unrelated levels can fit an energy so far under their spread by chance.", "Without the coupling, the conduction edge isn't a threefold level that lies clear of the other bands, so it gets no split-off energy."]}, "run_times": {"this_property": ["r²SCAN+SOC single point with band energies (4 atoms, 196 k-points, with a search for the band edges over many further k-points): 8 s on 4 vCPUs (AMD EPYC)."]}}